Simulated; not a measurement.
{"formula": "Mg3ZnSe4", "space_group": "P-43m", "property": "point defect", "of": {"defect": "interstitial Se"}, "method": {"name": "HSE06 supercell at one k-point, with the atoms held where r²SCAN+rVV10 left them after a search in PBEsol, and corrected for its size", "program": "VASP 6.6.1, with our DFT code for the band gap and the permittivities, and pydefect 0.10.1 for the correction", "known_error": "This sort of defect wasn't checked systematically, but donors' levels deeper than 0.1 eV were 0.3 eV from measured ones on average, and anion vacancies' 0.5 eV."}, "notes": ["Charges from +4 to −2 were calculated, in a supercell of 48 atoms whose images lie 10.1 Å apart. There, at one mean-value k-point, away from Γ, VASP relaxed 25 defect structures with PBEsol, and then, with r²SCAN+rVV10, the best at each charge that the defect held. A relaxation stops, often at its first step in the second functional, once it is predicted to gain under 4 meV more in the first or 8 meV in the second, and that gain is counted. One that runs out of steps may have up to 50 meV left. The size correction (after Kumagai and Oba) uses a static permittivity of 7.3.", "VASP then ran HSE06 on six of the defect's structures and on the perfect cell, with the atoms held. Those are the states that were stable in r²SCAN or might become so, and the hybrid hasn't tested any other charge. The valence-band top is the perfect cell's highest level, moved by r²SCAN's step from its k-point to the true top, and the gap of 3.2 eV is HSE06's by our DFT code.", "Each charge's spin was chosen at a k-point that splits degenerate levels, and in PBEsol unless another came close there, so a higher one may be the true one. Only its likeliest places were calculated, so a lower one may have been missed. Only the nearest neighbours are listed, so longer bonds may be left out.", "The remaining notes are on the crystal's structure and ground state.", "The gap in r²SCAN+rVV10 is typically 20 to 30% too narrow, by our tests."], "caution": "Some of these results are doubtful; see the notes after them.", "values": {"host_band_gap_eV": 3.25, "stable_charges": [2, 1, 0, -2], "transition_levels": [{"charges": "+2/+1", "above_valence_band_eV": 0.12, "below_conduction_band_eV": 3.13}, {"charges": "+1/0", "above_valence_band_eV": 0.39, "below_conduction_band_eV": 2.86}, {"charges": "0/-2", "above_valence_band_eV": 2.7, "below_conduction_band_eV": 0.55}]}, "structure": {"cell": {"a": 5.857}, "sites": [["Mg", "3c", 0, 0.5, 0.5], ["Zn", "1a", 0, 0, 0], ["Se", "4e", 0.2434, 0.2434, 0.2434]], "relaxed_in": "r²SCAN+rVV10", "starting_structure": "a calculated one from the Alexandria database"}, "ground_state": {"method": "r²SCAN+rVV10", "program": "our DFT code", "energy_above_hull_meV_per_atom": 31, "magnetic_order": "none"}, "notes_on_the_results": {"notes": ["As the Fermi level rises through the gap, the defect's charge goes from +2 to +1, then 0, then −2. (+2/+1) lies 0.12 eV above the valence-band top and 3.13 eV below the conduction-band bottom. (+1/0) lies 0.39 eV above the valence-band top and 2.86 eV below the conduction-band bottom. (0/−2) lies 2.70 eV above the valence-band top and 0.55 eV below the conduction-band bottom. It takes more than one electron at once (negative U), and there the charge −1 lies 0.43 eV higher.", "Counting from the valence-band top, the study from r²SCAN+rVV10's energies, in the same gap, has (+2/+1) at 0.06 eV; (+1/0) at 0.46 eV; (0/−2) at 2.60 eV.", "At a charge of −2, it has 6 Mg at 2.64 to 2.71 Å and 4 Se at 3.10 Å. At a charge of 0, it has 1 Zn at 2.40 Å, 1 Se at 2.40 Å and 2 Mg at 2.72 Å, and one Se atom has moved 1.3 Å away from it. At a charge of +1, with one unpaired electron and 67% of the atoms' spin on two Se, it has 1 Se at 2.34 Å and 3 Mg at 2.57 to 2.80 Å, and one Se atom has moved 1.1 Å away from it. At a charge of +2, it has 3 Se at 2.55 to 2.59 Å and 3 Mg at 2.79 Å.", "That near the valence-band top, and at so high a charge, (+2/+1) may not lie in the gap at all, given the error of the correction for the cell's size.", "In r²SCAN another spin lay about as low at a charge of +2. The hybrid wasn't run with that spin, so such a charge may be more stable than it seems here.", "HSE06 often makes so wide a gap too narrow, by a few tenths of an eV or, in the widest, by over 2 eV, so levels may lie further from one edge or both than is given, and one just inside the true gap may be missed."]}, "run_times": {"this_property": ["Our DFT code, r²SCAN single point, 2 runs (8 atoms): 7 s (54 k-points) and 27 s (256 k-points) on 4 vCPUs.", "Our DFT code, r²SCAN single point with band energies, 3 runs (8 atoms): from 4 s (54 k-points, bands at 2 k-points) to 9 s (54 k-points, bands at 19 k-points) on 4 vCPUs, summing to 21 s.", "Our DFT code, HSE06 single point (8 atoms, 54 k-points): 9 s on 16 vCPUs (AMD EPYC).", "Our DFT code, r²SCAN DFPT Γ-point phonons, permittivity and Born charges with their ground state (8 atoms, 5×5×5 k-mesh, further k-points of its own for the field's response): 71 s on 4 vCPUs (Intel Xeon 6975P-C).", "pydefect, finite-size charge corrections, 32 runs: 2 to 4 s each on 4 vCPUs (AMD EPYC), summing to 80 s.", "Its runs, timed or not, include those on the perfect crystal, and the semilocal search for the defect's structures."]}}